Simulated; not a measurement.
{"formula": "La3Ge4Si2", "space_group": "C2/m", "property": "plasma frequency and Fermi velocity", "method": {"name": "r²SCAN", "program": "The DFT code and BoltzTraP2 26.3.1", "known_error": "In our tests on 28 metals, its plasma frequencies missed the measured ones by 13% in the median and were mostly too high, most of all in the magnets Fe and FeSn, at 1.7 and 2.6 times the measured."}, "notes": ["BoltzTraP2 interpolated the bands from 5612 irreducible k-points. The sums over the Fermi surface are at 300 K, without spin–orbit coupling. The plasma frequency is Drude's, unscreened. All electrons are taken to have one mean free path λ, which isn't calculated. Correlations that make electrons heavier are left out."], "values": {"plasma_frequency_eV": 4.83, "rms_fermi_velocity_1e5_m_per_s": 5.97, "resistivity_times_mean_free_path_1e-16_ohm_m2": 13.8, "lowest_plasma_frequency_eV": 3.35, "highest_plasma_frequency_eV": 5.83, "resistivity_times_mean_free_path_along_best_axis_1e-16_ohm_m2": 10.1, "resistivity_times_mean_free_path_along_worst_axis_1e-16_ohm_m2": 23.3}, "structure": {"cell": {"a": 11.473, "b": 4.342, "c": 8.531, "beta": 98.88}, "sites": [["La", "2a", 0, 0, 0], ["La", "4i", 0.3357, 0, 0.3358], ["Ge", "4i", 0.0702, 0, 0.3949], ["Ge", "4i", 0.2644, 0, 0.9243], ["Si", "4i", 0.4027, 0, 0.7339]], "relaxed_in": "r²SCAN", "starting_structure": "a calculated one from the Alexandria database"}, "ground_state": {"method": "r²SCAN", "program": "dft", "energy_above_hull_meV_per_atom": 69, "magnetic_order": "none"}, "notes_on_the_results": {"notes": ["The plasma frequency is 5.83 eV along b, 4.97 at 11° from [10−1] and 3.35 at 6° from [101], with a root mean square of 4.83. On their own k-mesh, these sums have 0.58 states per eV and atom at the Fermi level.", "The resistivity times λ is 10.1 × 10⁻¹⁶ Ω m² along b, 13.1 at 10° from [10−1] and 23.3 at 6° from [101], with a harmonic mean of 13.8."]}, "run_times": {"this_property": ["r²SCAN single point with band energies, 11 runs (9 atoms, 225 k-points): from 8 s (bands at 112 k-points) to 60 s (bands at 1,871 k-points) on 16 vCPUs (AMD EPYC), summing to 5.7 min.", "BoltzTraP2, band interpolation and Boltzmann transport, 4 runs (9 atoms, 6 bands): from 4 s (112 irreducible k-points) to 18 s (2,023 irreducible k-points) on 4 vCPUs (AMD EPYC), summing to 32 s.", "BoltzTraP2, band interpolation and Boltzmann transport (9 atoms, 6 bands, 5,612 irreducible k-points): 82 s on 32 vCPUs (AMD EPYC).", "Together these used 2.3 vCPU-hours."]}}